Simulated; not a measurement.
{"property": "formation energy and charge levels of a defect in a 2D semiconductor or insulator", "host": "monolayer ZrS₂ (1T)", "formula": "ZrS2", "defect": "Ta on a site of Zr beside a vacancy on a site of S", "symbol": "Ta_Zr–v_S", "series": ["Atoms on a site of Zr, beside a vacancy on a site of S, in monolayer ZrS₂, with what is put in changing", "Monolayers with Ta on the site of a cation beside a vacancy on the site of an anion, with the host changing"], "method": "Plane-wave PAW DFT in our DFT code, on a free-standing monolayer that repeats only in its plane, with no symmetry and no vibrations. r²SCAN+rVV10 made 62 rough relaxations in a cell of 36 sites at one k-point, from different sites, remade bonds, random moves and net spins, and from the lowest neutral shapes among 120 relaxations in a learned potential. The search had no starts from the learned potential PET-MAD. In 3,051 other cases its starts gave a neutral form over 0.1 eV (4% of a typical gap) below the other first starts' in 1.0%, and such a form of another defect in 2.4%. That test covered only neutral states. r²SCAN+rVV10 relaxed the lowest few at each charge in the main cell of 108 sites at Γ, and HSE06, which has no dispersion here, relaxed the lowest few of those, and each charge's shape at the next. r²SCAN+rVV10 also tried HSE06's lowest. rev-vdW-DF2 relaxed only r²SCAN+rVV10's lowest, or failing that HSE06's. Each of these three functionals has its own lattice, which is held. Forces were brought under 0.025 eV/Å. The charges from −2 to +2 were tried. The screened hybrid is a single point on HSE06's structure. It is r²SCAN with a share of exact exchange that follows the sheet's calculated screening, from 9% at short range to 100% at long range. Spin–orbit coupling is only in the values that name it, which are single points with any moment along the normal. Each listed charge's lowest state in the main cell was tested by our DFT code's search for lower electronic states. A charged cell is corrected to a lone defect by our own form of the dielectric-slab correction (after Komsa and others, Phys. Rev. X 4, 031044), with r²SCAN+rVV10's static polarisabilities and the far atoms' potentials.", "lab_check_and_known_error": "This kind missed its lab check for levels, sites and ionisation energies, and passed it for the type of doping. The levels were measured by tunnelling in Mo and W dichalcogenides on substrates, while these sheets are free, and are themselves uncertain by 0.1 to 0.35 eV. With spin–orbit shifts added, HSE06's one-electron levels missed 21 measured depths by 0.30 eV on average (14% of the gap, against a mark of 10%), mostly by being shallower, and ordered 87% of clearly different pairs rightly. Its charge transition levels missed 12 by 0.29 eV (15%), the screened hybrid's by 0.27 (14%), and both ordered only 55% rightly. HSE06 had the measured type of doping in 24 of 26 cases, and the site, shape or spin in 10 of 14, some of them measured on thicker crystals, and two hosts' ionisation energies missed by 3% on average. Before doubtful measurements were set aside those were 25 of 29, 10 of 15 and, for three hosts, 6%. No formation energy was checked against a measurement. In r²SCAN+rVV10, and mostly in Mo and W dichalcogenides, a cell about twice as large moved formation energies and levels by 0.02 eV on average (under 1% of the mean energy or gap), though a shallow carrier's can move by 0.2. In that functional VASP repeated 49 formation energies to 0.02 eV on average (0.7% of their mean size), and 99 levels to under 0.01 eV (0.3% of the gap). In 59 cases from across this kind, a search with three times the starts found an HSE06 state that was over 0.1 eV lower (4% of a typical gap) at 10 of 195 charges, by up to 0.85 eV, though at none in a Mo or W dichalcogenide.", "definitions": "A defect counts as named while its guests stay near their sites and no other atom leaves its own by most of a bond. Other defects of the same atoms, such as swaps, weren't searched in full. Charge transition levels are thermodynamic, between the lowest shapes and spins found at each charge, and include the weakly screened energy of charging a sheet in vacuum. Of the band gaps, only the screened hybrid's and G₀W₀'s have that energy too, so a level just beyond another method's edge (a negative depth) can be inside a free sheet's gap. The screened hybrid's depths can be a few tenths of an eV too large, as its gap is mostly wider than G₀W₀'s and lacks spin–orbit coupling. A substrate or a dielectric would narrow the gap, and make donors and acceptors shallower. A carrier spreads over the cell if its mean weight on the outer half of the atoms is over 60% of that on all. A charge that is only such a carrier isn't counted, and a method that doesn't hold a charge has no value for its levels. A defect that is positive at mid-gap acts as a donor, and one that is negative as an acceptor, while a neutral one may still be a deep trap. There two charges are given where a level lies within 0.1 eV, and a neutral defect's spread carrier counts as given up. The screening length is 2π times the in-plane polarisability. One-electron levels are Kohn–Sham eigenvalues above that method's valence band, aligned by the far atoms with no charge correction. They're among the ten bands on either side of the last filled one, less those that spread over the cell. Without spin or spin–orbit coupling each holds two electrons. HSE06's solid reservoirs have r²SCAN+rVV10's cells, which are scaled to its own minimum unless they hold layers, chains or molecules. In a limit that is rich in one of the host's elements, the monolayer sets the other's, and no further compound is considered. A method in which the monolayer is unstable against its elements has no such limits. Heights count from the bent sheet, and nearest atoms are in Å from the defect's middle, with z along the normal. Moments are Hirshfeld's. A small v is a vacancy.", "notes": ["At the charge -2, r²SCAN+rVV10 didn't hold a further electron at the defect.", "The charge +3 wasn't tried, and may be stable too."], "host_values": {"lattice_constants_Å": {"HSE06": [3.678], "r²SCAN+rVV10": [3.678], "rev-vdW-DF2": [3.664]}, "bonds_in_HSE06_Å": {"Zr–S": [2.56]}, "band_gap_eV": {"HSE06": 2.05, "screened hybrid": 2.86, "r²SCAN+rVV10": 1.54, "rev-vdW-DF2": 1.14, "r²SCAN+rVV10 with spin–orbit coupling": 1.49, "G₀W₀ from r²SCAN, on HSE06's structure": 2.77}, "valence_band_from_the_vacuum_eV": {"HSE06": -7.11, "screened hybrid": -7.51, "r²SCAN+rVV10": -6.8, "rev-vdW-DF2": -6.59, "r²SCAN+rVV10 with spin–orbit coupling": -6.76}, "static_screening_length_in_r²SCAN+rVV10_Å": 122.3, "carriers_trapped_by_the_perfect_sheet": {"about": "In the same cells and methods, the sheet with no defect was searched for a pair of holes or of electrons that traps itself, from joined atoms and broken bonds, and in HSE06 for a single carrier, from a few distortions. A positive depth means that they are lower trapped than in the band, and a negative one that the state is metastable. No barrier to trapping was calculated, and none of this was checked against a measurement.", "states": [{"carriers": "two holes", "structure_in_HSE06": "Of the host's atoms, these have drawn together: S–S from 3.68 to 2.08 Å. Of the host's atoms, these have drawn apart: S–Zr from 2.56 to 3.67 Å (×2). The sheet bends by 0.3 Å across the cell.", "transition": "(+2/0)", "above_the_valence_band_eV": {"HSE06": -0.04, "screened hybrid": 0.24, "r²SCAN+rVV10": -0.44}}]}, "formation_energy_eV_per_formula_unit": {"HSE06": -5.29, "r²SCAN+rVV10": -5.19, "rev-vdW-DF2": -4.7}}, "formation_energy_when_neutral_eV": {"caution": "Some of these results are doubtful; see the notes after them.", "from bcc Ta, hcp Zr and α-S": {"HSE06": 5.34, "r²SCAN+rVV10": 5.48, "rev-vdW-DF2": 4.71}, "on the two limits": "They are lower bounds, since a guest's own compounds with the host's elements may form first, which can raise them by several eV.", "Zr-rich, with Ta from bcc Ta": {"HSE06": 2.69, "r²SCAN+rVV10": 2.88, "rev-vdW-DF2": 2.36}, "S-rich, with Ta from bcc Ta": {"HSE06": 0.05, "r²SCAN+rVV10": 0.29, "rev-vdW-DF2": 0.01}, "notes_on_the_results": {"caution": ["The defect overlaps its images, so this value depends on the cell's size. In r²SCAN+rVV10 it moves by +0.18 eV from Γ to the zone's boundary. In rev-vdW-DF2 a carrier spreads over the cell, unlike in HSE06."]}}, "energy_to_part_it_into_its_two_neutral_defects_eV": {"HSE06": 0.4, "r²SCAN+rVV10": 0.14, "rev-vdW-DF2": 0.09}, "charge_with_the_Fermi_level_at_mid_gap": {"HSE06": "+2", "screened hybrid": "+2", "r²SCAN+rVV10": "+2", "rev-vdW-DF2": "+2 or +1"}, "charges_stable_within_the_gap": {"HSE06": [2, 1, 0], "screened hybrid": [2, 1, 0, -1]}, "charge_transition_levels": [{"transition": "(+2/+1)", "caution": "Some of these results are doubtful; see the notes after them.", "from_the_vacuum_eV": {"HSE06": -5.78, "screened hybrid": -5.81, "r²SCAN+rVV10": -5.81, "rev-vdW-DF2": -5.98, "r²SCAN+rVV10 with spin–orbit coupling": -5.81}, "above_the_valence_band_eV": {"HSE06": 1.33, "screened hybrid": 1.7, "r²SCAN+rVV10": 0.99, "rev-vdW-DF2": 0.61, "r²SCAN+rVV10 with spin–orbit coupling": 0.94}, "below_the_conduction_band_eV": {"HSE06": 0.73, "screened hybrid": 1.16, "r²SCAN+rVV10": 0.55, "rev-vdW-DF2": 0.52, "r²SCAN+rVV10 with spin–orbit coupling": 0.55}, "notes_on_the_results": {"caution": ["In rev-vdW-DF2 a carrier spreads over the cell, unlike in HSE06."]}}, {"transition": "(+1/0)", "caution": "Some of these results are doubtful; see the notes after them.", "from_the_vacuum_eV": {"HSE06": -5.42, "screened hybrid": -5.43, "r²SCAN+rVV10": -5.5, "rev-vdW-DF2": -5.65, "r²SCAN+rVV10 with spin–orbit coupling": -5.5}, "above_the_valence_band_eV": {"HSE06": 1.69, "screened hybrid": 2.08, "r²SCAN+rVV10": 1.29, "rev-vdW-DF2": 0.94, "r²SCAN+rVV10 with spin–orbit coupling": 1.26}, "below_the_conduction_band_eV": {"HSE06": 0.36, "screened hybrid": 0.78, "r²SCAN+rVV10": 0.24, "rev-vdW-DF2": 0.19, "r²SCAN+rVV10 with spin–orbit coupling": 0.24}, "notes_on_the_results": {"caution": ["In rev-vdW-DF2 a carrier spreads over the cell, unlike in HSE06."]}}, {"transition": "(0/-1)", "caution": "Some of these results are doubtful; see the notes after them.", "from_the_vacuum_eV": {"HSE06": -4.82, "screened hybrid": -4.82}, "above_the_valence_band_eV": {"HSE06": 2.29, "screened hybrid": 2.68}, "below_the_conduction_band_eV": {"HSE06": -0.24, "screened hybrid": 0.17}, "notes_on_the_results": {"caution": ["At the charge -1 the carrier is lower when spread over the cell in HSE06, where a higher state that holds it is counted."]}}], "agreement_of_the_methods": "HSE06, r²SCAN+rVV10 and rev-vdW-DF2 agree on the sign of the formation energy from the elements, and span 0.77 eV, or 14% of the largest. HSE06, screened hybrid, r²SCAN+rVV10 and rev-vdW-DF2 agree on its charge at mid-gap, though a level lies close to there. From the vacuum, the 4 functionals' (+2/+1) levels span 0.20 eV, or 10% of HSE06's gap. From the vacuum, the 4 functionals' (+1/0) levels span 0.23 eV, or 11% of HSE06's gap. From the vacuum, the 2 functionals' (0/-1) levels span 0.00 eV, or 0% of HSE06's gap.", "states": [{"charge": 2, "method": "HSE06", "net_spin_μB": 1, "structure": "One Ta lies 0.23 Å along the normal and 0.44 Å sideways from a site of Zr, with 5 S at 2.29, 2.39, 2.41, 2.44 and 2.48 Å and 4 Zr at 3.31, 3.49, 3.70 and 3.74 Å. A site of S is empty, and around it Zr–Zr is 4.19 Å, against 3.68 Å in the perfect sheet. The two sites are 2.56 Å apart. The sheet bends by 0.2 Å across the cell.", "largest_moments_μB": ["Ta 0.33", "Zr 0.29", "S 0.07", "S 0.06", "Zr 0.05"], "Bader_charges_e": ["Ta +2.08"], "one_electron_levels_in_the_gap_eV": {"HSE06": ["1.35: up, filled, 39% on S, 37% on Zr, 24% on Ta"], "r²SCAN+rVV10 with spin–orbit coupling": ["1.37: filled"]}, "charge_correction_eV": 1.78, "nearest_atoms": ["Ta -0.01 -1.28 -0.34", "S 0.03 -3.14 -1.67", "S 1.68 -1.83 1.24", "S -1.69 -1.85 1.29", "S -1.65 0.18 -1.41", "S 1.66 0.16 -1.46", "Zr -2.08 2.49 -0.40", "Zr 2.10 2.49 -0.45", "Zr -1.82 -4.04 -0.05", "Zr 1.91 -4.17 0.01", "S -3.55 1.34 1.28", "S 3.57 1.32 1.21", "S 1.85 4.33 1.20", "S -1.80 4.35 1.23", "S 0.00 3.33 -1.58", "Zr 3.69 -0.85 -0.18", "Zr -3.68 -0.87 -0.07"]}, {"charge": 1, "method": "HSE06", "net_spin_μB": 2, "structure": "One Ta lies 0.16 Å along the normal and 0.48 Å sideways from a site of Zr, with 5 S at 2.34, 2.41 (×2) and 2.49 (×2) Å and 4 Zr at 3.27 (×2) and 3.70 (×2) Å. A site of S is empty, and around it Zr–Zr is 4.19 Å, against 3.68 Å in the perfect sheet. The two sites are 2.56 Å apart. The sheet bends by 0.2 Å across the cell.", "largest_moments_μB": ["Ta 0.65", "Zr 0.31", "Zr 0.31", "S 0.14", "S 0.06", "S 0.05", "Zr 0.05"], "Bader_charges_e": ["Ta +1.95"], "one_electron_levels_in_the_gap_eV": {"HSE06": ["1.32: up, filled, 39% on S, 39% on Zr, 23% on Ta", "1.36: up, filled, 38% on S, 36% on Zr, 26% on Ta"], "r²SCAN+rVV10 with spin–orbit coupling": ["1.23: filled", "1.32: filled"]}, "charge_correction_eV": 0.46, "nearest_atoms": ["Ta 0.00 -1.30 -0.24", "S 0.00 -3.15 -1.67", "S 1.65 0.18 -1.37", "S -1.65 0.18 -1.37", "S 1.73 -1.85 1.34", "S -1.73 -1.85 1.34", "Zr 2.09 2.50 -0.40", "Zr -2.09 2.49 -0.40", "Zr 1.82 -4.02 -0.06", "Zr -1.82 -4.02 -0.05", "S -1.83 4.36 1.23", "S 1.83 4.36 1.24", "S 3.57 1.36 1.28", "S -3.57 1.36 1.28", "S 0.00 3.35 -1.56", "Zr 3.66 -0.85 -0.07", "Zr -3.66 -0.85 -0.07"], "next_states_found": [{"higher_by_eV": {"HSE06": 0.06}, "net_spin_μB": 0, "structure": "One Ta lies 0.17 Å along the normal and 0.48 Å sideways from a site of Zr, with 5 S at 2.32, 2.40 (×2) and 2.48 (×2) Å and 4 Zr at 3.29 (×2) and 3.70 (×2) Å. A site of S is empty, and around it Zr–Zr is 4.19 Å, against 3.68 Å in the perfect sheet. The two sites are 2.56 Å apart. The sheet bends by 0.2 Å across the cell. Its moments are opposed (a broken-symmetry state), so this isn't a true gap between multiplets."}]}, {"charge": 0, "method": "HSE06", "net_spin_μB": 3, "structure": "One Ta lies 0.19 Å along the normal and 0.50 Å sideways from a site of Zr, with 5 S at 2.33, 2.44 (×2) and 2.50 (×2) Å and 4 Zr at 3.25 (×2) and 3.58 (×2) Å. A site of S is empty, and around it Zr–Zr is 4.18 Å, against 3.68 Å in the perfect sheet. The two sites are 2.56 Å apart. The sheet bends by 0.2 Å across the cell.", "largest_moments_μB": ["Ta 0.92", "Zr 0.36", "Zr 0.36", "S 0.14", "Zr 0.13", "Zr 0.13", "S 0.10"], "Bader_charges_e": ["Ta +1.84"], "one_electron_levels_in_the_gap_eV": {"HSE06": ["1.33: up, filled, 40% on Zr, 38% on S, 22% on Ta", "1.39: up, filled, 38% on S, 38% on Zr, 25% on Ta", "1.57: up, filled, 39% on S, 36% on Zr, 25% on Ta"], "r²SCAN+rVV10 with spin–orbit coupling": ["1.23: filled", "1.32: filled", "1.36: filled"]}, "nearest_atoms": ["Ta 0.00 -1.31 -0.28", "S 0.00 -3.16 -1.70", "S -1.64 0.20 -1.42", "S 1.64 0.20 -1.42", "S 1.71 -1.86 1.38", "S -1.71 -1.86 1.38", "Zr -2.09 2.49 -0.43", "Zr 2.09 2.49 -0.44", "Zr 1.80 -4.01 -0.06", "Zr -1.80 -4.01 -0.06", "Zr 3.54 -0.85 -0.06", "Zr -3.54 -0.85 -0.06", "S 3.55 1.39 1.26", "S -3.56 1.39 1.27", "S -1.82 4.37 1.21", "S 1.82 4.37 1.20", "S 0.00 3.38 -1.60"], "next_states_found": [{"higher_by_eV": {"HSE06": 0.09}, "net_spin_μB": 1, "structure": "One Ta lies 0.20 Å along the normal and 0.50 Å sideways from a site of Zr, with 5 S at 2.31, 2.44 (×2), 2.46 and 2.52 Å and 4 Zr at 3.20, 3.31, 3.51 and 3.68 Å. A site of S is empty, and around it Zr–Zr is 4.18 Å, against 3.68 Å in the perfect sheet. The two sites are 2.56 Å apart. The sheet bends by 0.2 Å across the cell."}]}, {"charge": -1, "method": "HSE06", "net_spin_μB": 0, "structure": "One Ta lies 0.16 Å along the normal and 0.56 Å sideways from a site of Zr, with 5 S at 2.34, 2.43, 2.45 (×2) and 2.59 Å and 4 Zr at 3.01, 3.27, 3.38 and 3.74 Å. A site of S is empty, and around it Zr–Zr is 4.18 Å, against 3.68 Å in the perfect sheet. The two sites are 2.56 Å apart. The sheet bends by 0.2 Å across the cell.", "Bader_charges_e": ["Ta +1.74"], "one_electron_levels_in_the_gap_eV": {"HSE06": ["1.60: filled, 44% on Zr, 36% on S, 19% on Ta", "1.63: filled, 42% on Zr, 36% on S, 21% on Ta"]}, "charge_correction_eV": 0.4, "nearest_atoms": ["Ta 0.07 -1.33 -0.25", "S -0.17 -3.08 -1.77", "S -1.68 0.21 -1.38", "S -1.76 -1.84 1.30", "S 1.58 0.22 -1.40", "S 1.69 -1.82 1.50", "Zr 1.66 -3.88 -0.09", "Zr 2.03 2.50 -0.40", "Zr -2.15 2.50 -0.45", "Zr -1.78 -4.02 -0.04", "Zr 3.42 -0.91 -0.05", "Zr -3.63 -0.83 -0.09", "S -1.91 4.38 1.21", "S -3.64 1.40 1.25", "S 1.75 4.39 1.24", "S 3.50 1.40 1.28", "S -0.06 3.40 -1.57"]}], "run_times": ["r²SCAN+rVV10 single point in our DFT code (36 atoms): 11 s on 4 vCPUs (AMD EPYC).", "r²SCAN+rVV10 rough relaxations of the search, up to eight in turn, in our DFT code, 15 runs (35 atoms): 34 to 2,168 s each on 4 vCPUs (AMD EPYC 9755).", "relaxations with a learned potential, and not DFT (35 atoms): 8 s on one shared H100.", "r²SCAN+rVV10 single point in our DFT code, 5 runs (107 to 108 atoms): 29 to 158 s each on 16 vCPUs (AMD EPYC, AMD EPYC 9755, Intel Xeon 6975P-C).", "r²SCAN+rVV10 relaxation in our DFT code, 10 runs (107 atoms): 151 to 510 s each on 16 vCPUs (AMD EPYC 9755, Intel Xeon 6975P-C).", "HSE06 single point in our DFT code (108 atoms): 15 s on one H200.", "HSE06 relaxation in our DFT code, 9 runs (107 atoms): 18 to 52 s each on one H100.", "HSE06 search for a lower electronic state in our DFT code, 4 runs (107 atoms): 31 to 100 s each on one H100.", "r²SCAN+rVV10 search for a lower electronic state in our DFT code, 4 runs (107 atoms): 355 to 1,167 s each on 16 vCPUs (AMD EPYC 9755).", "screened hybrid single point in our DFT code (108 atoms): 24 s on one H100.", "screened hybrid single point with a search for a lower electronic state in our DFT code, 4 runs (107 atoms): 63 to 117 s each on one H100.", "rev-vdW-DF2 single point in our DFT code (108 atoms): 21 s on 16 vCPUs (AMD EPYC).", "rev-vdW-DF2 relaxation with a search for a lower electronic state in our DFT code, 4 runs (107 atoms): 156 to 337 s each on 16 vCPUs (AMD EPYC 9755, Intel Xeon 6975P-C).", "r²SCAN+rVV10 spin–orbit single point in our DFT code (108 atoms): 16 s on one H200.", "r²SCAN+rVV10 spin–orbit single point with a search for a lower electronic state in our DFT code, 3 runs (107 atoms): 29 to 38 s each on one H100."]}